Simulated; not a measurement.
{"formula": "CsK2CuO2", "space_group": "Pnnm", "property": "spin–orbit splittings at the band edges", "method": {"name": "r²SCAN with spin–orbit coupling", "program": "dft", "known_error": "In our tests on 11 semiconductors with no atom heavier than tellurium, r²SCAN's split-off energies were typically 5% under the measured ones (in Carrier and Wei, arXiv:cond-mat/0403409), while its gaps are usually too narrow, and its spin splittings have had only one test against measurement (Sakano et al., arXiv:1205.3005)."}, "notes": ["The bands, and so the gap, were made self-consistent with spin–orbit coupling, with no atom moved.", "The crystal has an inversion, which with time reversal keeps every level twofold, so no band's spins are split.", "Coordinates of k are in the reciprocal axes of the conventional cell.", "The remaining notes are on the crystal's structure and ground state.", "r²SCAN binds monovalent Cu in oxides too weakly against divalent Cu and the metal, by about 0.1 eV for each Cu atom in our test against measurement. So it makes Cu₂O unstable against CuO and Cu, though the real one is stable.", "r²SCAN puts Cu's and Ag's filled d levels too high, so such a compound's gap is typically 0.8 to 1.5 eV too narrow, and can close."], "caution": "The crystal's structure or ground state is in some doubt; see the notes after the results.", "structure": {"cell": {"a": 5.835, "b": 10.424, "c": 4.597}, "sites": [["Cs", "2a", 0, 0, 0], ["K", "4g", 0.4362, 0.2324, 0], ["Cu", "2c", 0, 0.5, 0], ["O", "4g", 0.1975, 0.6312, 0]], "relaxed_in": "r²SCAN", "starting_structure": "a calculated one from the Alexandria database"}, "values": {"r²SCAN_gap_without_the_coupling_eV": 1.91, "r²SCAN_gap_with_the_coupling_eV": 1.9, "valence_top_at": "zone-boundary point k = (0, 0.5, 0.5)", "conduction_bottom_at": "Γ", "valence_spin_splitting_meV": 0, "valence_spin_splitting_coefficient_α_eV_Å": 0, "conduction_spin_splitting_meV": 0, "conduction_spin_splitting_coefficient_α_eV_Å": 0}, "ground_state": {"method": "r²SCAN", "program": "dft", "energy_above_hull_meV_per_atom": 22, "magnetic_order": "none"}, "notes_on_the_results": {"notes": ["Without the coupling, neither edge is a threefold level that lies clear of the other bands, so no split-off energy is given.", "The remaining notes are on the crystal's structure and ground state.", "The crystal lies 22 meV per atom above another structure of this formula, one from our own calculations in space group Pnma."]}, "run_times": {"this_property": ["r²SCAN+SOC single point with band energies (12 atoms, 36 k-points, with a search for the band edges over many further k-points): 12 s on 16 vCPUs (Intel Xeon)."]}}